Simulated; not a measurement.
{"formula": "VNi6Ir", "space_group": "Amm2", "property": "magnetocrystalline anisotropy and orbital moments", "method": {"name": "r²SCAN with spin–orbit coupling, in the projected form, by second variation, summed by tetrahedra, without the spins' canting", "program": "dft", "known_error": "On 20 ferromagnetic metals in our tests, given their measured structures and orders, it had the measured easy direction for 16 and the anisotropy constant within a factor of two for 10, but another order can reverse its sign. r²SCAN has no unique form for spins that can tilt. On 60 random magnets with small cells, in the DFT code but with smearing, older PAW data and coarser k-meshes, the spin–orbit part in its multicollinear form, which we trust less, differed from the projected form's by a median of 21%, and had the other sign for 6."}, "notes": ["The anisotropy field is 2K/M, the magnetic hardness is √(K/μ₀M²), and the bound on the energy product is for a coercivity as large as that field.", "With so heavy an element, second variation can be a third off a self-consistent result.", "The anisotropy is for 0 K, and includes the dipolar energy. We haven't tested the orbital moments against measurements.", "The remaining notes are on the crystal's structure and ground state.", "r²SCAN can give a metal moments that are too large, or that the real one lacks, and can choose the wrong order."], "structure": {"cell": {"a": 3.509, "b": 7.246, "c": 7.106}, "sites": [["V", "2a", 0, 0, 0], ["Ni", "2a", 0, 0, 0.493], ["Ni", "2b", 0.5, 0, 0.25], ["Ni", "4d", 0, 0.2426, 0.2475], ["Ni", "4e", 0.5, 0.2461, 0.5022], ["Ir", "2b", 0.5, 0, 0.7562]], "relaxed_in": "r²SCAN", "starting_structure": "a calculated one from the Alexandria database"}, "values": {"anisotropy_constant_MJ_per_m3": 0.38, "anisotropy_energy_meV_per_magnetic_atom": 0.03, "easy_axis": "c", "hard_axis": "a", "direction_is_clear_of_the_k_point_error": true, "anisotropy_field_T": 2.4, "magnetic_hardness_parameter": 1.73, "bound_on_the_energy_product_kJ_per_m3": 31, "spin_magnetisation_T": 0.4, "orbital_moments_μB": {"spins along c": {"V": 0.002, "Ni1": 0.086, "Ni2": 0.03, "Ni3": 0.019, "Ni4": 0.027, "Ir": 0.076}, "spins along b": {"V": -0.015, "Ni1": 0.068, "Ni2": 0.029, "Ni3": 0.036, "Ni4": 0.033, "Ir": 0.056}}}, "ground_state": {"method": "r²SCAN", "program": "dft", "energy_above_hull_meV_per_atom": 37, "magnetic_order": "ferrimagnetic"}, "notes_on_the_results": {"notes": ["In the calculated order, spins are parallel out to 2.46 Å, and opposed in all of the Ni3–V pairs at 2.49 Å and in all of the Ni2–V pairs at 2.50 Å. An element's sites are numbered as they come in the structure. The real crystal's pattern can be another.", "Spin–orbit coupling is added to the collinear state by second variation. In r²SCAN the spin moments within atomic spheres are V −0.50, Ni1 0.86, Ni2 0.57, Ni3 0.57, Ni4 0.53, Ir 0.32 μB. The magnetic atoms are taken to be those of V, Ni1, Ni2, Ni3 and Ni4.", "The easiest direction is c. Spins along b cost 0.0302 meV per magnetic atom more, and along a, the hardest, 0.0677. The barrier between the first two is K = 0.375 MJ/m³, to within about 0.102 from the k-points and how they are summed.", "In meV per magnetic atom, the energy along b less that along c is made of +0.0277 from spin–orbit coupling in second variation with smearing, +0.0024 from removing the smearing and +0.0000 from the dipolar fields between the atoms (without a sample's shape). Half the change in each element's spin–orbit energy is V −0.0026, Ni +0.0185, Ir +0.0081. That splits what two elements cause together equally between them, and would add up to the first part if second order were exact.", "Orbital moments are means over a site's atoms, projected on orthogonalised (Löwdin) atomic orbitals, in second variation, and positive where parallel to the atom's spin.", "The dipolar part is summed over the spin density of the run without spin–orbit coupling. It leaves out each atom's field on itself, taking an atom to be all the points that lie nearest to it.", "In its projected form, r²SCAN sees the spin density only along the direction that is being tested, so a tilt of the spins away from that direction has no exchange field. Symmetry lets the spins cant when they lie along some of these directions. The projected form leaves out the energy of that canting, which can exceed the whole anisotropy, and reverse its sign.", "The finest k-mesh has 11,664 points. The directions' energies are summed on it by tetrahedra, which have no smearing but converge more slowly with the k-mesh. The density, the spin and orbital moments and the elements' shares have a Gaussian smearing of 0.1 eV. The PAW data and the cutoff, of 627 eV, are the defaults of the DFT code."]}, "run_times": {"this_property": ["r²SCAN single point (8 atoms, 432 k-points, spin-polarised): 72 s on 4 vCPUs (Intel Xeon).", "NumPy and SciPy, dipolar sum over the spin density: 4 s on 4 vCPUs (Intel Xeon).", "r²SCAN single point with force-theorem magnetic anisotropy, continued from the converged state, 2 runs (8 atoms, 432 k-points, spin-polarised): 8.7 min (3,456-point k-mesh for the non-self-consistent bands) and 20 min (11,664-point k-mesh for the non-self-consistent bands) on 4 vCPUs (Intel Xeon).", "Together these used 2.0 vCPU-hours."]}}